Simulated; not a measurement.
{"formula": "C", "space_group": "Fd-3m", "property": "point defect", "of": {"defect": "interstitial H"}, "method": {"name": "HSE06 supercell at one k-point, with the atoms relaxed from where r²SCAN left them after a search in PBEsol, and corrected for its size, with r²SCAN's changes of energy in a larger supercell of 280 atoms", "program": "VASP 6.6.1, with our DFT code for the band gap and the permittivities, and pydefect 0.10.1 for the correction", "known_error": "This sort of defect wasn't checked systematically, but donors' levels deeper than 0.1 eV were 0.3 eV from measured ones on average, and anion vacancies' 0.5 eV; those tests had no larger supercell and no relaxation in the hybrid."}, "notes": ["Charges from +1 to −1 were calculated, in a supercell of 128 atoms whose images lie 10.1 Å apart. There, at one mean-value k-point, away from Γ, VASP relaxed nine defect structures with PBEsol, and then, with r²SCAN, the best at each charge that the defect held. A relaxation stops, often at its first step in the second functional, once it is predicted to gain under 4 meV more in the first or 8 meV in the second, and that gain is counted. One that runs out of steps may have up to 50 meV left. The size correction (after Kumagai and Oba) uses a static permittivity of 5.8.", "Only the nearest neighbours are listed, so longer bonds may be left out.", "The remaining notes are on the crystal's structure and ground state.", "A real form can lie above another if it is made at high pressure or temperature. DFT can also misrank two forms, as r²SCAN puts rutile above anatase, and hcp Co above bcc.", "The gap in r²SCAN is typically 20 to 30% too narrow, by our tests."], "caution": "Some of these results are doubtful; see the notes after them.", "structure": {"origin_choice": 2, "cell": {"a": 3.56}, "sites": [["C", "8a", 0.125, 0.125, 0.125]], "relaxed_in": "r²SCAN", "starting_structure": "a measured one from the Crystallography Open Database"}, "values": {"host_band_gap_eV": 5.3, "stable_charges": [1, 0, -1], "transition_levels": [{"charges": "+1/0", "above_valence_band_eV": 1.64, "below_conduction_band_eV": 3.66}, {"charges": "0/-1", "above_valence_band_eV": 3.95, "below_conduction_band_eV": 1.36}], "capture_of_a_carrier": {"charge_before": 1, "captures": "electron", "zero_phonon_line_eV": 3.66, "relaxation_energy_eV": 2.09, "mean_phonon_energy_meV": 103, "huang_rhys_factor": 20.2, "classical_barrier_to_nonradiative_capture_eV": 0.29, "emission_peak_if_radiative_eV": 1.57, "emission_width_at_300_K_eV": 1.12}}, "ground_state": {"method": "r²SCAN", "program": "our DFT code", "energy_above_hull_meV_per_atom": 113, "magnetic_order": "none"}, "notes_on_the_results": {"notes": ["VASP then relaxed the perfect cell and four of the defect's structures in HSE06, on the same lattice. The perfect cell's atoms hardly moved. The valence-band top is the perfect cell's highest level, moved by r²SCAN's step from its k-point to the true top, and the gap of 5.3 eV is HSE06's by our DFT code.", "With r²SCAN, VASP also relaxed the states that are stable or nearly so in a larger supercell, of 280 atoms whose images lie 12.8 Å apart, and corrected them likewise. That changed their energies by −0.11 eV at +1, −0.07 eV at 0 and −0.12 eV at −1. HSE06 wasn't run in that cell, and its energies at those charges are given the same changes.", "As the Fermi level rises through the gap, the defect's charge goes from +1 to 0, then −1. (+1/0) lies 1.64 eV above the valence-band top and 3.66 eV below the conduction-band bottom. (0/−1) lies 3.95 eV above the valence-band top and 1.36 eV below the conduction-band bottom.", "Counting from the valence-band top, the study from r²SCAN's energies, in the same gap, has (+1/0) at 1.54 eV; (0/−1) at 3.94 eV.", "At a charge of +1, it has 2 C at 1.18 Å. At a charge of 0, with one unpaired electron and 69% of the atoms' spin on two C, it has 2 C at 1.12 Å. At a charge of −1, it has 2 C at 1.16 Å.", "The defect's own relaxation in HSE06 gained 0.01 eV at +1, 0.00 eV at 0 and 0.00 eV at −1.", "From H₂ gas at 1000 K and 1 bar, whatever else that would form, H⁺ costs 4.11 eV with the Fermi level at the valence-band top.", "At a charge of +1 the defect can capture an electron from the conduction-band bottom, which frees 3.66 eV. The atoms then move, by 1.3 amu^½ Å in mass-weighted distance, and give 2.09 eV to phonons, so the emission peaks at 1.57 eV. By the forces that set off that motion, the phonons' mean energy is 103 meV, and so the Huang–Rhys factor is 20. That makes the band 1.10 eV wide at half its height in the cold, and 1.12 eV at 300 K. The two states' parabolas cross 0.29 eV up, which is the classical barrier to capture without light. Any error in HSE06's gap passes into these energies. Stiff modes rule the phonons' mean energy, so the Huang–Rhys factor is a lower bound. In our one test, HSE06 put the emission of C in GaN 0.6 eV too low.", "In r²SCAN the lowest state at a charge of −1 came from the proton's own structure, and lies 1.39 eV below the best from the other starting structures. From +1 to that state the H stays bonded to C, and the highest filled orbital then has its largest share, 33%, on one C.", "HSE06 often makes so wide a gap too narrow, by a few tenths of an eV or, in the widest, by over 2 eV, so levels may lie further from one edge or both than is given, and one just inside the true gap may be missed.", "The remaining notes are on the crystal's structure and ground state.", "Another structure of this formula, a measured one (COD 1200018) in space group R-3m, whose strongest bonds, judged by their lengths, form layers, lies 113 meV per atom below the crystal."]}, "run_times": {"this_property": ["Our DFT code, r²SCAN single point (2 atoms, 9×9×9 k-mesh): 3 s on 4 vCPUs (AMD EPYC).", "Our DFT code, HSE06 single point with band energies (2 atoms, 432 k-points, bands at 2 k-points): 3 s on 16 vCPUs (Intel Xeon).", "Our DFT code, r²SCAN single point with band energies (2 atoms, 12×12×12 k-mesh, bands at 4 k-points): 2 s on 4 vCPUs (AMD EPYC).", "Our DFT code, r²SCAN DFPT Γ-point phonons, permittivity and Born charges with their ground state (2 atoms, 9×9×9 k-mesh, 9×9×9 k-mesh for the density and further k-points of its own for the field's response): 4 s on 4 vCPUs (AMD EPYC).", "pydefect, finite-size charge corrections, 16 runs: 2 to 3 s each on 4 vCPUs, summing to 38 s.", "Its runs, timed or not, include those on the perfect crystal, and the semilocal search for the defect's structures."]}}